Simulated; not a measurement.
{"formula": "CaAg2Zn2", "space_group": "I4/mmm", "property": "orbital make-up of the electronic states", "method": {"name": "r²SCAN, with Löwdin's projections of the states", "program": "our DFT code", "known_error": "In our tests on 61 crystals, our DFT code and VASP agreed within 0.05 eV on a centre and 1 point on a share nine times in ten, but another choice of orbitals often changes a share by 10 to 60% of itself, and typically moves a centre by 0.1 eV, or by 0.3 for an early metal's d and 0.7 for a metal's p."}, "notes": ["Our DFT code projects the states on free atoms' orbitals, made orthogonal by Löwdin's method, and our own script averages over energy, so counts and shares are approximate.", "A shell's centre is the mean energy of the middle 80% of its filled states, over all its element's atoms, and its marks are the means around their 10% and 90% points. Its count includes its share of the bonds, so a formally empty shell has one too.", "In our tests against measurement (in arXiv:1505.05245 and arXiv:2007.11150), r²SCAN put the d states of Zn and Cd 1.6 to 3.2 eV too high.", "Energies are from the Fermi level, and states are counted down to −12 eV, or −17 for Zn 3d. A shell may have gaps between its marks, so its centre is a mean and needn't be a level. Weight in a distant band can pull a mark far out, and the centre too.", "Densities of states are of both spins, and are converged to about 5%, except beside narrow peaks and in dips. Those at the Fermi level are averaged over about 0.1 eV, so beside a steep edge they take in its tail.", "The empty d shell of Ca is projected on for the shares, and not for the counts.", "The d shell of Ca is wide enough to take in part of the neighbours' states, so its weight at the Fermi level can be too high."], "caution": "Some of these results are doubtful; see the notes after them.", "values": {"filled_shells": {"Ag 4d": {"electrons_per_atom": 9.9, "centre_eV": -5.19, "lower_mark_eV": -6.4, "upper_mark_eV": -4.4}, "Zn 3d": {"electrons_per_atom": 10.0, "centre_eV": -7.55, "lower_mark_eV": -7.8, "upper_mark_eV": -6.9}}, "states_at_the_fermi_level_per_eV_per_atom": 0.43, "mean_states_per_eV_per_atom_in_ranges_from_the_fermi_level": {"−1.5 to 0 eV": 0.33, "−0.3 to 0 eV": 0.39, "0 to 0.3 eV": 0.46, "0 to 1.5 eV": 0.45}, "shares_at_the_fermi_level_percent": {"Ca 3d": 29, "Ag 4d": 4, "the rest": 67}, "states_at_the_fermi_level_per_eV_per_atom_of_its_element": {"Ca 3d": 0.62, "Ag 4d": 0.04, "Zn 3d": 0.005}}, "structure": {"cell": {"a": 4.194, "c": 22.949}, "sites": [["Ca", "4e", 0, 0, 0.1254], ["Ag", "4c", 0, 0.5, 0], ["Ag", "4e", 0, 0, 0.3192], ["Zn", "4d", 0, 0.5, 0.25], ["Zn", "4e", 0, 0, 0.4299]], "relaxed_in": "r²SCAN", "starting_structure": "a calculated one from the Alexandria database"}, "ground_state": {"method": "r²SCAN", "program": "our DFT code", "energy_above_hull_meV_per_atom": 58, "magnetic_order": "none"}, "notes_on_the_results": {"notes": ["Within 1.5 eV of the Fermi level the density of states, per eV and atom and averaged over about 0.1 eV, is highest (0.48) at +0.80 eV. Within 1.5 eV of the Fermi level it is lowest (0.21) at −1.45 eV.", "The rest of the states lies in shells that aren't named, such as most elements' outer s, or in no orbital, as between the atoms. At the Fermi level it is so large that the named shells are a poor description. Most metals' empty p shells aren't projected on, so their neighbours' counts and shares take in part of that weight."]}, "run_times": {"this_property": ["Our DFT code, r²SCAN single point with density of states, 2 runs (10 atoms, 9×9×9 k-mesh, 16×16×16 k-mesh for the density of states): 46 to 62 s each on 16 vCPUs (Intel Xeon).", "Of these, the runs added for the analysis of the shells (methods run: r²SCAN) used 17 vCPU-minutes.", "Of these, the runs added for the analysis of the Fermi level (methods run: r²SCAN) used 12 vCPU-minutes.", "A calculation may also rest on runs that weren't added for it."]}}